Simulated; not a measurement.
{"material": "amorphous SiO₂/largely crystalline HfO₂ with an oxide layer of 50% Sr and 50% Y", "family": "dipole layers between amorphous silica and largely crystalline hafnia", "design": {"dopant": "Sr", "codopant": "Y", "share": 50}, "added_cations_1e14_per_cm2": {"Sr": 3.63, "Y": 3.63}, "method": "Learned potentials made this structure. NEP89 quenched the two films, and PET-MAD relaxed them, and then, with every mass set to 25 u, melted the middle of the stack at 5000 K, held it at 3200 K for 4.5 ps, cooled it to 1400 K in 9 ps and then to 100 K, and relaxed it. r²SCAN at 500 eV (PAW, Γ point, dipole correction) then relaxed it for up to 12 steps, towards 0.12 eV/Å. Atoms tagged 0 stayed where the potentials put them, and those tagged 2 moved as one body. The undoped stacks' and crystalline oxides' values were calculated beforehand in the DFT code, with the same PAW files. A threshold shift is the vacuum step of a blank, which is the same stack with a layer of HfO₂, less this stack's.", "check_against_measurements": "This method missed its check: for six elements, differences between mean shifts were 0.32 V off, where 0.25 was allowed and predicting no change gives 0.44. That supports a large change's direction, and not its size. The other quantities are unchecked. Measured with Sr alone, in other stacks: the most negative of five caps of unknown dose (Kirsch et al., Applied Physics Letters, 2008), whose shifts were 0.25 to 0.6 V in size (Sivasubramani et al., VLSI Symposium 2007). Measured with Y alone, in other stacks: −0.14 V for 0.1 nm of its oxide, and −0.22 V for 0.7 nm (Zheng et al., IEEE Transactions on Electron Devices, 2022).", "limits": "There is no silicon channel, gate metal or fixed charge, and the layer was put at the interface by hand. The potentials have no explicit long-range electrostatics. PET-MAD's energies favour large dipoles more than r²SCAN's do, so it probably exaggerates differences between layers. The slab's free faces can set its gap. The melt's height is fixed by an assumed volume for each oxide, which the added thickness mostly repeats.", "note": "This is one small glass. Its step scatters from glass to glass by 0.6 to 1.2 V, depending on the layer, so only the mean of many is a prediction. A state's shares are as the DFT code divides it among the atoms, and another division would give other shares.", "zero_of_the_shifts": "The blank only adds HfO₂ to HfO₂, which should shift nothing, yet its vacuum step lies 0.26 ± 0.05 V from that of the stack with no layer, for an unknown cause. So the zero of these shifts is unsure by about that much, and those from the blank were mostly more negative than the measured ones.", "threshold_shift_of_all_cells_V": {"mean": -0.611, "standard_error": 0.078, "cells": 128, "mean_from_the_stack_with_no_layer": -0.346}, "r2SCAN": {"vacuum_step_hafnia_less_silica_eV": -1.014, "slab_gap_eV": 4.389, "highest_filled_state_shares": {"O": 0.94, "Si": 0.0, "Hf": 0.03, "Sr": 0.01, "Y": 0.02}, "lowest_empty_state_shares": {"O": 0.39, "Si": 0.0, "Hf": 0.6, "Sr": 0.0, "Y": 0.01}, "threshold_shift_V": -0.681, "largest_force_left_eV_per_angstrom": 0.106, "dopants": {"Sr": {"effective_coordination_number": 4.43, "oxygen_bond_angstrom": 2.541, "share_of_its_oxygens_on_Si": 0.5, "share_of_its_oxygens_on_Hf": 0.5}, "Y": {"effective_coordination_number": 5.41, "oxygen_bond_angstrom": 2.267, "share_of_its_oxygens_on_Si": 0.5, "share_of_its_oxygens_on_Hf": 0.55}}, "Si_O_Si_bridges": 43, "oxygens_on_one_Si": 10, "O_O_bonds": 0}, "structure_from_the_learned_potentials": {"cell_angstrom": [10.5, 10.5, 29.0], "elements": "O O O O O Si Si O O O O O O O Si O O Si O O O Si Si Si Si O O Si O O O Si O Si O O O O O O O Si O O O Si O Si O O Si Si O O Si O Si O O Si Si O O O Si O Si O O Si O Si O O O O Hf Hf O Hf Hf O O O O O O O O Hf O O Hf Hf O Hf O Hf Hf O O O Hf O Hf Hf O Hf O Hf O O O O Hf O Hf Hf O Hf O Hf O Hf O O O O O O O O O O O O O O O Hf Hf Hf O O O Sr Y O O Sr O O O Sr O O Sr Y O Y Y O", "tags": "000100001100000111100001011101001111100100100110101111101101001110011110211212212211111222212122211111211222112122121222111211122212112221212112111111111111111111", "positions_angstrom": [[8.595, 2.858, 5.118], [7.49, 2.323, 7.428], [4.572, 2.184, 7.712], [5.28, 6.603, 11.527], [8.938, 7.068, 8.369], [7.246, 3.088, 6.019], [4.482, 1.883, 6.123], [7.182, 4.684, 6.302], [6.808, 3.837, 11.744], [4.466, 0.371, 9.518], [0.291, 10.341, 7.782], [3.583, 8.041, 5.666], [9.866, 8.601, 6.076], [5.073, 6.066, 6.23], [10.054, 2.414, 5.72], [0.961, 4.785, 12.303], [2.64, 6.609, 11.575], [4.086, 1.93, 9.242], [2.611, 2.319, 9.607], [5.875, 2.416, 5.439], [7.478, 7.368, 6.268], [3.532, 6.531, 6.27], [8.811, 2.454, 8.35], [5.785, 8.063, 10.989], [6.568, 6.095, 6.805], [8.539, 3.604, 9.419], [2.385, 9.552, 10.458], [4.717, 3.282, 14.525], [2.935, 6.519, 7.791], [3.67, 5.15, 9.646], [10.207, 0.818, 5.382], [3.209, 9.513, 6.254], [4.184, 4.433, 11.979], [10.103, 8.825, 11.578], [2.679, 0.93, 12.431], [3.322, 9.041, 13.01], [9.102, 1.166, 9.314], [2.65, 5.409, 5.456], [6.499, 6.269, 8.426], [5.194, 2.628, 10.239], [4.184, 0.282, 5.878], [2.167, 3.931, 5.997], [1.088, 5.577, 9.722], [8.343, 9.506, 7.895], [10.048, 2.59, 7.33], [7.756, 6.667, 9.42], [6.208, 3.809, 14.794], [9.527, 10.202, 8.792], [8.242, 5.673, 10.613], [0.786, 3.398, 5.294], [3.938, 5.768, 11.109], [2.318, 9.887, 12.086], [9.962, 9.318, 10.049], [4.651, 8.402, 9.906], [1.112, 6.049, 11.324], [2.064, 4.099, 7.632], [3.606, 9.533, 9.394], [0.708, 9.707, 12.36], [1.741, 9.798, 5.658], [8.247, 4.066, 10.952], [8.673, 8.107, 7.1], [3.147, 9.31, 7.856], [0.047, 7.253, 11.605], [7.006, 0.378, 13.674], [7.423, 9.355, 13.26], [3.262, 2.797, 5.593], [2.335, 5.307, 8.702], [7.21, 7.954, 10.241], [5.05, 2.414, 13.032], [5.279, 3.295, 11.667], [8.718, 9.183, 12.304], [0.245, 10.005, 6.192], [3.914, 2.763, 23.815], [4.868, 2.751, 20.164], [1.211, 2.783, 16.028], [1.473, 2.762, 23.876], [8.963, 1.24, 19.763], [2.622, 4.511, 23.45], [9.122, 8.011, 21.861], [9.696, 2.882, 16.662], [0.034, 6.261, 22.351], [9.163, 9.766, 23.812], [5.183, 6.35, 20.196], [5.616, 4.633, 18.39], [2.762, 6.368, 19.278], [5.024, 9.751, 20.304], [2.905, 9.439, 18.912], [9.162, 2.766, 23.814], [6.721, 2.764, 23.869], [2.621, 1.011, 23.449], [6.402, 1.014, 22.051], [6.622, 6.346, 16.368], [7.868, 4.513, 23.443], [3.993, 4.665, 19.549], [1.472, 9.76, 23.874], [0.035, 2.763, 22.346], [9.125, 1.02, 21.858], [2.858, 2.159, 17.021], [3.948, 0.875, 19.705], [7.705, 2.922, 20.184], [0.808, 6.055, 15.723], [10.001, 1.254, 17.998], [2.621, 8.01, 23.452], [9.464, 4.029, 14.929], [1.393, 6.196, 17.633], [5.284, 6.264, 22.341], [6.398, 4.514, 22.052], [7.869, 8.012, 23.444], [4.168, 1.975, 15.343], [6.492, 2.728, 18.627], [3.874, 1.014, 21.864], [7.349, 0.885, 18.633], [6.722, 6.264, 23.867], [3.915, 9.766, 23.821], [9.318, 7.782, 19.586], [3.873, 8.017, 21.864], [3.96, 7.977, 19.816], [7.871, 1.014, 23.441], [1.15, 1.012, 22.06], [0.037, 9.761, 22.345], [10.406, 6.184, 20.252], [9.247, 4.462, 19.638], [4.769, 1.444, 17.956], [5.284, 2.763, 22.343], [2.929, 7.345, 16.567], [0.309, 7.856, 18.122], [10.281, 2.767, 20.248], [1.148, 4.514, 22.064], [1.474, 6.261, 23.882], [3.917, 6.264, 23.818], [9.996, 9.794, 20.055], [6.722, 9.764, 23.869], [7.985, 8.177, 18.127], [2.239, 1.445, 18.889], [9.119, 4.519, 21.859], [3.87, 4.517, 21.862], [9.163, 6.263, 23.823], [7.994, 6.089, 19.531], [1.15, 8.008, 22.063], [3.681, 9.077, 16.863], [5.283, 9.764, 22.346], [6.506, 6.638, 18.241], [2.361, 0.085, 16.555], [6.4, 8.014, 22.053], [7.603, 8.361, 14.501], [1.002, 2.355, 11.19], [7.909, 2.692, 13.919], [8.193, 3.626, 17.843], [2.956, 4.0, 17.971], [7.257, 10.07, 16.505], [3.577, 4.426, 14.602], [6.056, 8.981, 12.315], [4.981, 9.392, 15.448], [8.845, 6.457, 15.561], [9.18, 3.261, 11.97], [10.487, 4.729, 17.975], [4.945, 6.721, 14.711], [0.924, 10.164, 18.235], [8.52, 1.638, 15.684], [4.547, 0.218, 13.713], [1.266, 4.44, 14.503], [5.103, 8.142, 18.139]]}, "structure_after_r2SCAN": {"cell_angstrom": [10.5, 10.5, 29.0], "elements": "O O O O O Si Si O O O O O O O Si O O Si O O O Si Si Si Si O O Si O O O Si O Si O O O O O O O Si O O O Si O Si O O Si Si O O Si O Si O O Si Si O O O Si O Si O O Si O Si O O O O Hf Hf O Hf Hf O O O O O O O O Hf O O Hf Hf O Hf O Hf Hf O O O Hf O Hf Hf O Hf O Hf O O O O Hf O Hf Hf O Hf O Hf O Hf O O O O O O O O O O O O O O O Hf Hf Hf O O O Sr Y O O Sr O O O Sr O O Sr Y O Y Y O", "tags": "000100001100000111100001011101001111100100100110101111101101001110011110211212212211111222212122211111211222112122121222111211122212112221212112111111111111111111", "positions_angstrom": [[8.595, 2.858, 5.118], [7.49, 2.323, 7.428], [4.572, 2.184, 7.712], [5.286, 6.647, 11.499], [8.938, 7.068, 8.369], [7.246, 3.088, 6.019], [4.482, 1.883, 6.123], [7.182, 4.684, 6.302], [6.825, 3.835, 11.687], [4.44, 0.4, 9.533], [0.291, 10.341, 7.782], [3.583, 8.041, 5.666], [9.866, 8.601, 6.076], [5.073, 6.066, 6.23], [10.054, 2.414, 5.72], [0.972, 4.788, 12.24], [2.639, 6.635, 11.548], [4.062, 1.952, 9.234], [2.585, 2.341, 9.591], [5.875, 2.416, 5.439], [7.478, 7.368, 6.268], [3.532, 6.531, 6.27], [8.811, 2.454, 8.35], [5.799, 8.102, 10.962], [6.568, 6.095, 6.805], [8.577, 3.635, 9.387], [2.382, 9.54, 10.443], [4.736, 3.29, 14.444], [2.935, 6.519, 7.791], [3.663, 5.157, 9.65], [10.207, 0.818, 5.382], [3.209, 9.513, 6.254], [4.225, 4.482, 11.971], [10.123, 8.834, 11.554], [2.689, 0.928, 12.397], [3.355, 9.04, 12.968], [9.079, 1.162, 9.308], [2.65, 5.409, 5.456], [6.499, 6.269, 8.426], [5.177, 2.682, 10.188], [4.184, 0.282, 5.878], [2.167, 3.931, 5.997], [1.081, 5.609, 9.692], [8.343, 9.506, 7.895], [10.048, 2.59, 7.33], [7.757, 6.675, 9.415], [6.216, 3.85, 14.687], [9.527, 10.202, 8.792], [8.244, 5.687, 10.611], [0.786, 3.398, 5.294], [3.948, 5.806, 11.097], [2.334, 9.882, 12.068], [10.002, 9.313, 10.023], [4.675, 8.437, 9.872], [1.116, 6.068, 11.29], [2.064, 4.099, 7.632], [3.605, 9.551, 9.386], [0.73, 9.686, 12.362], [1.741, 9.798, 5.658], [8.266, 4.077, 10.919], [8.673, 8.107, 7.1], [3.147, 9.31, 7.856], [0.041, 7.255, 11.586], [7.041, 0.436, 13.595], [7.453, 9.41, 13.203], [3.262, 2.797, 5.593], [2.335, 5.307, 8.702], [7.222, 7.97, 10.222], [5.037, 2.424, 12.958], [5.289, 3.326, 11.621], [8.732, 9.233, 12.232], [0.245, 10.005, 6.192], [3.987, 2.8, 23.688], [4.936, 2.784, 20.044], [1.257, 2.789, 15.921], [1.545, 2.799, 23.749], [9.044, 1.272, 19.647], [2.695, 4.549, 23.323], [9.195, 8.049, 21.735], [9.753, 2.911, 16.574], [0.106, 6.298, 22.225], [9.236, 9.804, 23.685], [5.262, 6.389, 20.068], [5.68, 4.663, 18.274], [2.85, 6.403, 19.157], [5.101, 9.784, 20.172], [2.97, 9.462, 18.79], [9.235, 2.803, 23.687], [6.794, 2.801, 23.742], [2.694, 1.049, 23.322], [6.475, 1.051, 21.924], [6.713, 6.354, 16.284], [7.941, 4.55, 23.316], [4.062, 4.697, 19.425], [1.545, 9.797, 23.748], [0.108, 2.8, 22.219], [9.197, 1.057, 21.731], [2.907, 2.186, 16.918], [4.011, 0.902, 19.585], [7.776, 2.952, 20.086], [0.874, 6.098, 15.63], [10.062, 1.269, 17.876], [2.694, 8.047, 23.325], [9.514, 4.051, 14.848], [1.463, 6.213, 17.542], [5.356, 6.301, 22.215], [6.47, 4.551, 21.925], [7.941, 8.05, 23.317], [4.232, 1.976, 15.267], [6.567, 2.762, 18.537], [3.947, 1.051, 21.737], [7.415, 0.92, 18.539], [6.794, 6.301, 23.74], [3.988, 9.803, 23.694], [9.401, 7.815, 19.473], [3.946, 8.055, 21.738], [4.043, 8.014, 19.691], [7.944, 1.051, 23.314], [1.223, 1.05, 21.933], [0.11, 9.798, 22.218], [10.493, 6.213, 20.118], [9.316, 4.497, 19.527], [4.827, 1.48, 17.847], [5.357, 2.8, 22.216], [3.01, 7.353, 16.456], [0.391, 7.888, 18.011], [10.36, 2.806, 20.114], [1.221, 4.551, 21.937], [1.547, 6.298, 23.755], [3.99, 6.301, 23.691], [10.079, 9.831, 19.936], [6.795, 9.802, 23.743], [8.07, 8.208, 18.017], [2.3, 1.459, 18.765], [9.192, 4.557, 21.732], [3.943, 4.555, 21.735], [9.236, 6.3, 23.696], [8.073, 6.131, 19.436], [1.223, 8.045, 21.936], [3.73, 9.096, 16.754], [5.356, 9.802, 22.219], [6.588, 6.672, 18.149], [2.413, 0.108, 16.433], [6.472, 8.052, 21.926], [7.653, 8.42, 14.44], [1.023, 2.359, 11.231], [7.938, 2.716, 13.869], [8.264, 3.668, 17.76], [3.002, 4.044, 17.854], [7.292, 10.09, 16.448], [3.583, 4.415, 14.555], [6.076, 9.04, 12.269], [5.042, 9.416, 15.36], [8.914, 6.512, 15.457], [9.201, 3.268, 11.93], [10.553, 4.746, 17.849], [4.974, 6.677, 14.699], [0.983, 10.176, 18.096], [8.532, 1.675, 15.628], [4.595, 0.221, 13.644], [1.288, 4.464, 14.434], [5.178, 8.168, 18.002]]}, "run_times": ["melt and quench of 2 cells with the learned potential PET-MAD, 64 runs (162 atoms): 1,998 to 7,492 s each on 4 vCPUs (AMD EPYC, Intel Xeon).", "r²SCAN relaxation, 128 runs (162 atoms): 122 to 1,138 s each on 16 vCPUs (AMD EPYC, Intel Xeon).", "HSE06 single point, 4 runs (162 atoms): 464 to 1,174 s each on 16 vCPUs (AMD EPYC, Intel Xeon)."]}